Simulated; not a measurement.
{"series": "Reduction of Co(III) with 1 × L, at a net charge of +1, to Co(II), with no proton", "what_changes": "the ligand L", "about": "These values are gathered from the members' own records, and the series may have further members that aren't given here. A pair of members is compared in the methods that have both. The methods disagree on it if two put it in opposite orders, each by more than any stated margin, and it's otherwise too close to tell if one is within that margin. Signs are counted likewise. A percentage is null where the mean size is within the margin. Agreement between methods doesn't show that they're right.", "quantities": [{"quantity": "standard potential against the hydrogen electrode, in V, with 12 outer waters", "methods_and_checks": ["Single points in def2-TZVPD and SMD water, with any CCSD(T) in a local approximation (DLPNO) and near its basis limit, on B3LYP-D4's structures and vibrations of the lowest forms that a learned potential proposed, at 25 °C. Any CCSD(T) has ωB97M-V's outer waters. All methods share their arrangements, which scatter by about 6 kJ/mol a solute, so small differences between members may be chance. Against 76 potentials that were measured, or follow from measured constants, ωB97M-V's values with 12 outer waters were 0.20 V off on average (34% of their mean size), with a mean error of +0.12. The other methods' average misses were: PBE0-D3(BJ) 0.19, r²SCAN-D4 0.31, CCSD(T) 0.08 (on 12). Between like-charged cases that differ only in the ion or the ligand, the 104 changes were off by 35% of their measured mean size, and 96% of the 83 of 0.2 V or more had the right sign. Within one oxidation state, the 46 changes were off by 14% of their measured mean size, and 100% of the 35 of 0.2 V or more had the right sign. The check of ωB97M-V, whose marks were 0.3 V, 50% and 85%, was passed."], "members": [{"member": "1-hydroxyethane-1,1-diphosphonate", "note": "[Co(C₂H₆O₇P₂)(H₂O)₄]⁺ + e⁻ ⇌ [Co(C₂H₆O₇P₂)(H₂O)₄].", "ωB97M-V": 1.88, "PBE0-D3(BJ)": 2.06, "r²SCAN-D4": 1.15}, {"member": "L-tartrate", "note": "[Co(C₄H₄O₆)(H₂O)₄]⁺ + e⁻ ⇌ [Co(C₄H₄O₆)(H₂O)₃] + H₂O.", "ωB97M-V": 1.51, "PBE0-D3(BJ)": 1.74, "r²SCAN-D4": 0.73}, {"member": "malonate", "note": "[Co(C₃H₂O₄)(H₂O)₄]⁺ + e⁻ ⇌ [Co(C₃H₂O₄)(H₂O)₄]. Its record lists a doubt.", "ωB97M-V": 1.31, "PBE0-D3(BJ)": 1.53, "r²SCAN-D4": 0.55}, {"member": "oxalate", "note": "[Co(C₂O₄)(H₂O)₄]⁺ + e⁻ ⇌ [Co(C₂O₄)(H₂O)₄].", "ωB97M-V": 1.53, "PBE0-D3(BJ)": 1.78, "r²SCAN-D4": 0.77}, {"member": "sulfate", "note": "[Co(SO₄)(H₂O)₅]⁺ + e⁻ ⇌ [Co(SO₄)(H₂O)₅].", "ωB97M-V": 1.72, "PBE0-D3(BJ)": 1.92, "r²SCAN-D4": 0.97}], "agreement": {"margin": 0.05, "all methods": {"on_each_member's_sign": {"agree": 5, "disagree": 0}, "on_each_pair's_order": {"agree": 9, "disagree": 0, "too_close_to_tell": 1}}, "PBE0-D3(BJ) against ωB97M-V": {"on_each_member's_sign": {"agree": 5, "disagree": 0}, "on_each_pair's_order": {"agree": 9, "disagree": 0, "too_close_to_tell": 1}, "mean_difference": 0.216, "mean_absolute_difference_as_percent_of_the_mean_size": 13.6, "mean_absolute_difference_in_changes_between_members_as_percent_of_their_mean_size": 12.6}, "r²SCAN-D4 against ωB97M-V": {"on_each_member's_sign": {"agree": 5, "disagree": 0}, "on_each_pair's_order": {"agree": 9, "disagree": 0, "too_close_to_tell": 1}, "mean_difference": -0.756, "mean_absolute_difference_as_percent_of_the_mean_size": 47.5, "mean_absolute_difference_in_changes_between_members_as_percent_of_their_mean_size": 8.1}}}, {"quantity": "standard potential against the hydrogen electrode, in V, with no outer waters", "methods_and_checks": ["Single points in def2-TZVPD and SMD water, with any CCSD(T) in a local approximation (DLPNO) and near its basis limit, on B3LYP-D4's structures and vibrations of the lowest forms that a learned potential proposed, at 25 °C. Each species' form was chosen by ωB97M-V, allowing for outer waters, and so needn't be its lowest without them, or in another method. Against 76 potentials that were measured, or follow from measured constants, ωB97M-V's values with no outer waters were 0.47 V off on average (83% of their mean size), with a mean error of +0.43. The other methods' average misses were: PBE0-D3(BJ) 0.36, r²SCAN-D4 0.27, LC-ωPBE-D3(BJ) 0.44, CCSD(T) 0.29 (on 12). Between like-charged cases that differ only in the ion or the ligand, the 104 changes were off by 29% of their measured mean size, and 99% of the 83 of 0.2 V or more had the right sign. Within one oxidation state, the 46 changes were off by 18% of their measured mean size, and 100% of the 35 of 0.2 V or more had the right sign. The check of ωB97M-V, whose marks were 0.3 V, 50% and 85%, was missed."], "members": [{"member": "1-hydroxyethane-1,1-diphosphonate", "note": "[Co(C₂H₆O₇P₂)(H₂O)₄]⁺ + e⁻ ⇌ [Co(C₂H₆O₇P₂)(H₂O)₄].", "ωB97M-V": 2.12, "PBE0-D3(BJ)": 2.08, "r²SCAN-D4": 1.23, "LC-ωPBE-D3(BJ)": 1.94}, {"member": "L-tartrate", "note": "[Co(C₄H₄O₆)(H₂O)₄]⁺ + e⁻ ⇌ [Co(C₄H₄O₆)(H₂O)₃] + H₂O.", "ωB97M-V": 1.9, "PBE0-D3(BJ)": 1.87, "r²SCAN-D4": 0.95, "LC-ωPBE-D3(BJ)": 1.75}, {"member": "malonate", "note": "[Co(C₃H₂O₄)(H₂O)₄]⁺ + e⁻ ⇌ [Co(C₃H₂O₄)(H₂O)₄]. Its record lists a doubt.", "ωB97M-V": 1.86, "PBE0-D3(BJ)": 1.83, "r²SCAN-D4": 0.91, "LC-ωPBE-D3(BJ)": 1.68}, {"member": "oxalate", "note": "[Co(C₂O₄)(H₂O)₄]⁺ + e⁻ ⇌ [Co(C₂O₄)(H₂O)₄].", "ωB97M-V": 1.99, "PBE0-D3(BJ)": 1.96, "r²SCAN-D4": 1.04, "LC-ωPBE-D3(BJ)": 1.82}, {"member": "sulfate", "note": "[Co(SO₄)(H₂O)₅]⁺ + e⁻ ⇌ [Co(SO₄)(H₂O)₅].", "ωB97M-V": 2.34, "PBE0-D3(BJ)": 2.3, "r²SCAN-D4": 1.41, "LC-ωPBE-D3(BJ)": 2.17}], "agreement": {"margin": 0.05, "all methods": {"on_each_member's_sign": {"agree": 5, "disagree": 0}, "on_each_pair's_order": {"agree": 9, "disagree": 0, "too_close_to_tell": 1}}, "PBE0-D3(BJ) against ωB97M-V": {"on_each_member's_sign": {"agree": 5, "disagree": 0}, "on_each_pair's_order": {"agree": 9, "disagree": 0, "too_close_to_tell": 1}, "mean_difference": -0.034, "mean_absolute_difference_as_percent_of_the_mean_size": 1.7, "mean_absolute_difference_in_changes_between_members_as_percent_of_their_mean_size": 2.5}, "r²SCAN-D4 against ωB97M-V": {"on_each_member's_sign": {"agree": 5, "disagree": 0}, "on_each_pair's_order": {"agree": 9, "disagree": 0, "too_close_to_tell": 1}, "mean_difference": -0.934, "mean_absolute_difference_as_percent_of_the_mean_size": 45.7, "mean_absolute_difference_in_changes_between_members_as_percent_of_their_mean_size": 11.9}, "LC-ωPBE-D3(BJ) against ωB97M-V": {"on_each_member's_sign": {"agree": 5, "disagree": 0}, "on_each_pair's_order": {"agree": 9, "disagree": 0, "too_close_to_tell": 1}, "mean_difference": -0.17, "mean_absolute_difference_as_percent_of_the_mean_size": 8.3, "mean_absolute_difference_in_changes_between_members_as_percent_of_their_mean_size": 5.9}}}]}